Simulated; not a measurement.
{"formula": "AlAs", "space_group": "F-43m", "property": "point defect", "of": {"defect": "Al on As's site"}, "method": {"name": "r²SCAN supercell at one k-point, searched from several starting structures in PBEsol, corrected for its size, and set against HSE06's band edges, with the energies of the states that are stable or nearly so from a larger supercell of 128 atoms", "program": "VASP 6.6.1, with our DFT code for the band edges and the permittivity, and pydefect 0.10.1 for the correction", "known_error": "This sort of defect wasn't checked systematically, but donors' levels deeper than 0.1 eV were 0.4 eV from measured ones on average, and anion vacancies' 0.6 eV; formation energies were 0.5 eV off for Schottky and Frenkel pairs, nearly all in halides, and a like calculation of neutral oxygen vacancies was 0.8 eV off; those tests had no larger supercell."}, "notes": ["The remaining notes are on the crystal's structure and ground state.", "The gap in r²SCAN is typically 20 to 30% too narrow, by our tests."], "caution": "Some of these results are doubtful; see the notes after them.", "values": {"host_band_gap_eV": 2.09, "stable_charges": [2, 1, 0, -1, -2], "transition_levels": [{"charges": "+2/+1", "above_valence_band_eV": 0.2, "below_conduction_band_eV": 1.9}, {"charges": "+1/0", "above_valence_band_eV": 0.71, "below_conduction_band_eV": 1.38}, {"charges": "0/-1", "above_valence_band_eV": 1.07, "below_conduction_band_eV": 1.02}, {"charges": "-1/-2", "above_valence_band_eV": 1.83, "below_conduction_band_eV": 0.27}], "formation_energy_with_fermi_level_at_valence_band_top_eV": {"+2": 2.19, "+1": 2.38, "0": 3.1, "-1": 4.17, "-2": 6.0}, "formation_energy_with_fermi_level_in_mid_gap_eV": 3.1, "growth_for_these_energies": {"favours_the_defect": "most", "chemical_potentials_from_elements_at_0_K_eV": {"Al": 0.0, "As": -1.25}, "in_equilibrium_with": ["elemental Al"]}, "opposite_growth": {"chemical_potentials_from_elements_at_0_K_eV": {"Al": -1.25, "As": 0.0}, "in_equilibrium_with": ["elemental As"], "adds_to_formation_energy_eV": 2.5}, "unpaired_electrons": {"+2": 0, "+1": 1, "0": 0, "-1": 1, "-2": 0}, "capture_of_a_carrier": {"charge_before": -1, "captures": "hole", "zero_phonon_line_eV": 1.07, "relaxation_energy_eV": 0.27, "mean_phonon_energy_meV": 37, "huang_rhys_factor": 7.2, "classical_barrier_to_nonradiative_capture_eV": 0.61, "emission_peak_if_radiative_eV": 0.8, "emission_width_at_300_K_eV": 0.3}}, "structure": {"cell": {"a": 5.678}, "sites": [["Al", "4a", 0, 0, 0], ["As", "4c", 0.25, 0.25, 0.25]], "relaxed_in": "r²SCAN", "starting_structure": "a measured one from the Crystallography Open Database"}, "ground_state": {"method": "r²SCAN", "program": "our DFT code", "energy_above_hull_meV_per_atom": 0, "magnetic_order": "none"}, "notes_on_the_results": {"notes": ["Charges from +2 to −2 were calculated, in a supercell of 54 atoms whose images lie 12.0 Å apart. There, at one mean-value k-point, away from Γ, VASP relaxed 16 defect structures with PBEsol, and then, with r²SCAN, the best at each charge that the defect held. A relaxation stops, often at its first step in the second functional, once it is predicted to gain under 4 meV more in the first or 8 meV in the second, and that gain is counted. One that runs out of steps may have up to 50 meV left. The size correction (after Kumagai and Oba) uses a static permittivity of 10.2.", "Aligned by the mean electrostatic potential, HSE06's valence-band top lies 0.24 eV below r²SCAN's, and its conduction-band bottom 0.05 eV above r²SCAN's, whose gap is 1.81 eV with the supercell's settings. Unless it is said below, a deep level stays put while those edges move, so its depth changes by that edge's shift.", "With r²SCAN, VASP also relaxed the states that are stable or nearly so in a larger supercell, of 128 atoms whose images lie 16.1 Å apart, and corrected them likewise. That changed their energies by +0.21 eV at +2, +0.18 eV at +1, +0.15 eV at 0, +0.06 eV at −1 and −0.06 eV at −2. The results include those changes, while the structures, the relaxation that follows a capture and any other state's energy are the first cell's. Counting from the valence-band top, the first cell alone gave (+2/+1) at 0.22 eV; (+1/0) at 0.75 eV; (0/−1) at 1.15 eV; (−1/−2) at 1.95 eV. A still larger cell might move (−1/−2) and the formation energy by up to as much again, either way.", "At a charge of −2, it has 4 Al at 2.42 Å, where As had 4 Al at 2.46 Å. At a charge of −1, with one unpaired electron and 77% of the atoms' spin on three Al and two As, it has 4 Al at 2.44 to 2.52 Å, where As had 4 Al at 2.46 Å. At a charge of 0, it has 4 Al at 2.45 to 2.66 Å, where As had 4 Al at 2.46 Å. At a charge of +1, with one unpaired electron, it has 4 Al at 2.49 to 2.79 Å, where As had 4 Al at 2.46 Å. At a charge of +2, it has 4 Al at 2.52 to 3.01 Å, where As had 4 Al at 2.46 Å, and lies 0.3 Å off the site.", "At a charge of −1 the defect can capture a hole from the valence-band top, which frees 1.07 eV. The atoms then move, by 3.1 amu^½ Å in mass-weighted distance, and give 0.27 eV to phonons, so the emission peaks at 0.80 eV. Of that relaxation, 0.04 eV is the correction for the cell's size, mostly for the ions' polarisation beyond it. The motion and its forces are only those within the cell. By the forces that set off that motion, the phonons' mean energy is 37 meV, and so the Huang–Rhys factor is 7.2. That makes the band 0.23 eV wide at half its height in the cold, and 0.30 eV at 300 K. The two states' parabolas cross 0.61 eV up, which is the classical barrier to capture without light. Any error in HSE06's gap passes into these energies. Stiff modes rule the phonons' mean energy, so the Huang–Rhys factor is a lower bound. In our tests in GaN, this method's emission peaks were 0.15 to 0.9 eV too low.", "That near the valence-band top, and at so high a charge, (+2/+1) may not lie in the gap at all, given the error of the correction for the cell's size. That near the conduction-band bottom, and at so high a charge, (−1/−2) may not lie in the gap at all, given the error of the correction for the cell's size.", "These further numbers aren't settled. At a charge of −1 the search for a trapped hole found one that is bound by 2.00 eV, but only 20% of it lies on its leading atom.", "The level (+2/+1) lies inside r²SCAN's own valence band, and would leave the gap if it moved with that edge to HSE06's. Only the nearest neighbours are listed, so longer bonds may be left out."]}, "run_times": {"this_property": ["Our DFT code, r²SCAN single point (2 atoms, 6×6×6 k-mesh): 4 s on 4 vCPUs (AMD EPYC).", "Our DFT code, HSE06 single point with band energies (2 atoms, 6×6×6 k-mesh, bands at 1 k-point): 5 s on 16 vCPUs (AMD EPYC).", "Our DFT code, r²SCAN single point with band energies (2 atoms, 7×7×7 k-mesh, bands at 4 k-points): 5 s on 4 vCPUs (AMD EPYC).", "Our DFT code, r²SCAN DFPT Γ-point phonons, permittivity and Born charges with their ground state (2 atoms, 7×7×7 k-mesh, 7×7×7 k-mesh for the density and further k-points of its own for the field's response): 6 s on 4 vCPUs (AMD EPYC).", "pydefect, finite-size charge corrections, 26 runs: 2 to 3 s each on 4 vCPUs (Intel Xeon), summing to 54 s.", "Its runs, timed or not, include those on the perfect crystal, and any on an element, but not those behind its hull of competing phases."]}}